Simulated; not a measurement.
{"formula": "Rb2BeH4", "space_group": "Pnma", "property": "electric field gradients and quadrupole couplings", "method": {"name": "r²SCAN", "program": "dft", "known_error": "In our tests on 74 crystals, 83 quadrupole couplings of various elements lay typically 10% from the measured ones, and within 25% four times in five, though small ones can be far off."}, "notes": ["The gradients are for atoms at rest. Vzz is the tensor's principal value of largest size. A coupling is the size of eQVzz/h, for the isotope's tabulated quadrupole moment Q (Stone, IAEA, INDC(NDS)-0833, 2021). A site's number counts its element's sites in the structure's order.", "Our tests had no ²H.", "The remaining notes are on the crystal's structure and ground state.", "The gap in r²SCAN is typically 20 to 30% too narrow, by our tests."], "structure": {"cell": {"a": 7.934, "b": 5.773, "c": 10.103}, "sites": [["Rb", "4c", 0.0158, 0.25, 0.1823], ["Rb", "4c", 0.344, 0.25, 0.9033], ["Be", "4c", 0.2524, 0.25, 0.585], ["H", "4c", 0.1947, 0.25, 0.4473], ["H", "4c", 0.436, 0.25, 0.5946], ["H", "8d", 0.1862, 0.0438, 0.6504]], "relaxed_in": "r²SCAN", "starting_structure": "a guess, made by putting other elements into another crystal's structure, and relaxing or resizing it with learned potentials"}, "values": {"sites": {"Rb1": {"Vzz_1e21_V_per_m2": 0.89, "asymmetry": 0.75, "Vzz_axis": "at 38° to the line to its nearest atom, an H", "isotope": "87Rb", "quadrupole_coupling_size_MHz": 2.86, "highest_NQR_line_MHz": 1.56}, "Rb2": {"Vzz_1e21_V_per_m2": 1.87, "asymmetry": 0.26, "Vzz_axis": "at 80° to the line to its nearest atom, an H", "isotope": "87Rb", "quadrupole_coupling_size_MHz": 6.04, "highest_NQR_line_MHz": 3.05}, "Be": {"Vzz_1e21_V_per_m2": 0.037, "asymmetry": 0.57, "isotope": "9Be", "quadrupole_coupling_size_MHz": 0.048, "highest_NQR_line_MHz": 0.025}, "H1": {"Vzz_1e21_V_per_m2": 0.77, "asymmetry": 0.02, "isotope": "2H", "quadrupole_coupling_size_MHz": 0.053, "highest_NQR_line_MHz": 0.04}, "H2": {"Vzz_1e21_V_per_m2": 0.77, "asymmetry": 0.04, "isotope": "2H", "quadrupole_coupling_size_MHz": 0.054, "highest_NQR_line_MHz": 0.041}, "H3": {"Vzz_1e21_V_per_m2": 0.8, "asymmetry": 0.04, "isotope": "2H", "quadrupole_coupling_size_MHz": 0.055, "highest_NQR_line_MHz": 0.042}}}, "ground_state": {"method": "r²SCAN", "program": "dft", "energy_above_hull_meV_per_atom": 0, "magnetic_order": "none"}, "run_times": {"this_property": ["r²SCAN single point with electric field gradients (28 atoms, 90 k-points): 7 s on 16 vCPUs (Intel Xeon)."]}}